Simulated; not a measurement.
{"formula": "CsRbCaH4", "space_group": "I4mm", "property": "electric field gradients and quadrupole couplings", "method": {"name": "r²SCAN", "program": "dft", "known_error": "In our tests on 74 crystals, 83 quadrupole couplings of various elements lay typically 10% from the measured ones, and within 25% four times in five, though small ones can be far off."}, "notes": ["The gradients are for atoms at rest. Vzz is the tensor's principal value of largest size. A coupling is the size of eQVzz/h, for the isotope's tabulated quadrupole moment Q (Stone, IAEA, INDC(NDS)-0833, 2021). A site's number counts its element's sites in the structure's order.", "Our tests had no ²H.", "The remaining notes are on the crystal's structure and ground state.", "The gap in r²SCAN is typically 20 to 30% too narrow, by our tests."], "values": {"sites": {"Cs": {"Vzz_1e21_V_per_m2": -1.55, "asymmetry": 0.0, "isotope": "133Cs", "quadrupole_coupling_size_MHz": 0.129, "highest_NQR_line_MHz": 0.028}, "Rb": {"Vzz_1e21_V_per_m2": -0.104, "asymmetry": 0.0, "Vzz_axis": "along c (towards a neighbouring H)", "isotope": "87Rb", "quadrupole_coupling_size_MHz": 0.335, "highest_NQR_line_MHz": 0.168}, "Ca": {"Vzz_1e21_V_per_m2": -0.54, "asymmetry": 0.0, "isotope": "43Ca", "quadrupole_coupling_size_MHz": 0.53, "highest_NQR_line_MHz": 0.113}, "H1": {"Vzz_1e21_V_per_m2": 0.161, "asymmetry": 0.0, "isotope": "2H", "quadrupole_coupling_size_MHz": 0.011, "highest_NQR_line_MHz": 0.008}, "H2": {"Vzz_1e21_V_per_m2": 0.21, "asymmetry": 0.0, "isotope": "2H", "quadrupole_coupling_size_MHz": 0.015, "highest_NQR_line_MHz": 0.011}, "H3": {"Vzz_1e21_V_per_m2": 0.39, "asymmetry": 0.02, "isotope": "2H", "quadrupole_coupling_size_MHz": 0.027, "highest_NQR_line_MHz": 0.021}}}, "structure": {"cell": {"a": 4.537, "c": 15.194}, "sites": [["Cs", "2a", 0, 0, 0], ["Rb", "2a", 0, 0, 0.2942], ["Ca", "2a", 0, 0, 0.6501], ["H", "2a", 0, 0, 0.4972], ["H", "2a", 0, 0, 0.8004], ["H", "4b", 0, 0.5, 0.1529]], "relaxed_in": "r²SCAN", "starting_structure": "a calculated one from the Alexandria database"}, "ground_state": {"method": "r²SCAN", "program": "dft", "energy_above_hull_meV_per_atom": 6, "magnetic_order": "none"}, "run_times": {"this_property": ["r²SCAN single point with electric field gradients (7 atoms, 243 k-points): 9 s on 4 vCPUs (Intel Xeon)."]}}